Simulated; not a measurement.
{"formula": "CrZrTiO6", "space_group": "P4_2nm", "property": "magnetic ground state among collinear orders", "method": {"name": "r²SCAN+U (U = 1 eV on Cr and 1.4 eV on Ti)", "program": "dft", "known_error": "On oxides and halides with a U in our tests, it told rightly whether a magnet has a net moment or is an antiferromagnet in 158 of 184, missed measured ordered moments by 0.3 μB on average, and gave an order to 10 of 11 that really have none. Its competing phases and elements may have used any of our builds. Put on one zero, their energies agreed within 0.13 meV per atom in nine of ten, but about one magnetic run in fifty ended in another state."}, "notes": ["The moments are spins alone, and a site's is that within a sphere whose radius is about 0.4 of its atom's shortest bond.", "A label such as O3 counts that element's sites, in the structure's order."], "caution": "Some of these results are doubtful; see the notes after them.", "values": {"magnetic_order": "ferromagnetic", "kind_of_order_is_decided_in_this_method": true, "net_moment_μB_per_formula_unit": 2.0, "magnetisation_T": 0.24, "site_moments_μB": {"Cr": 1.77, "Ti": 0.04, "O3": -0.07}, "list_of_orders": [{"order": "parallel spins", "energy_meV_per_magnetic_atom": 0}, {"order": "spins opposed in none of the Cr–Cr pairs at 4.63 Å and half at 5.63 Å", "energy_meV_per_magnetic_atom": 1.9}, {"order": "spins opposed in none of the Cr–Cr pairs at 4.63 Å and all at 5.63 Å", "energy_meV_per_magnetic_atom": 3.9}, {"order": "spins opposed in half of the Cr–Cr pairs at 4.63 Å and half at 5.63 Å", "energy_meV_per_magnetic_atom": 4.7}, {"order": "spins opposed in all of the Cr–Cr pairs at 4.63 Å and half at 5.63 Å", "energy_meV_per_magnetic_atom": 6.8}]}, "structure": {"cell": {"a": 4.625, "c": 9.162}, "sites": [["Cr", "2a", 0, 0, 0], ["Zr", "2a", 0, 0, 0.3304], ["Ti", "2a", 0, 0, 0.669], ["O", "4c", 0.1846, 0.1846, 0.8356], ["O", "4c", 0.202, 0.202, 0.1551], ["O", "4c", 0.2088, 0.2088, 0.5076]], "relaxed_in": "r²SCAN+U (U = 1 eV on Cr and 1.4 eV on Ti)", "starting_structure": "a calculated one from the Alexandria database"}, "ground_state": {"method": "r²SCAN+U", "program": "dft", "energy_above_hull_meV_per_atom": 103}, "notes_on_the_results": {"notes": ["By their coarse meshes of k-points, the list's energies can be several meV off.", "This is the lowest state found from 14 collinear starts. The list's distances and energies, per Cr, are from rougher runs with fewer k-points, on the structure relaxed from parallel spins. With the full k-points, and relaxed only where that promised a gain, the best other state of short period (spins opposed in none of the pairs at 4.63 Å and all at 5.63 Å) lies 3.9 meV per Cr higher. An order that turns over less often, as with two layers up and two down, or unevenly, as with one spin in four, lies closer to parallel spins, at +1.9 meV per Cr with the full k-points, but isn't counted as the best other state. The list leaves out further states, from +5.1 up.", "The electrons with a U may settle in several states, and this is the lowest that a search found in this cell.", "In our tests on oxides of tetravalent or pentavalent Cr, so narrow a gap in r²SCAN with a U was typically a quarter of HSE06's. So it may be several times too narrow, though the only one that we could set against measurement was too wide."]}}